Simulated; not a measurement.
{"formula": "MgSi23", "space_group": "Pm-3n", "property": "dielectric response", "method": {"name": "r²SCAN perturbation theory, at 0 K", "program": "dft", "known_error": "In our tests against measurements, in r²SCAN, electronic permittivities were typically 5% off (81 crystals)."}, "notes": ["HSE06, or a U, can also open a gap in a crystal that is really a metal, and an insulator's response then doesn't apply to it."], "caution": "Some of these results are doubtful; see the notes after them.", "values": {"static_permittivity": null, "electronic_permittivity": null, "ionic_permittivity": null, "refractive_index": null, "principal_refractive_indices": null, "birefringence": null, "reflectance_below_the_gap": null, "electronic_polarisability_Å3_per_formula_unit": null, "static_permittivity_tensor": null, "electronic_permittivity_tensor": null, "born_charges_e": null, "infrared_active_frequencies_cm-1": null, "permittivity_that_each_adds": null, "other_optical_frequencies_cm-1": null, "highest_polar_longitudinal_frequency_cm-1": null}, "structure": {"cell": {"a": 10.193}, "sites": [["Mg", "2a", 0, 0, 0], ["Si", "6c", 0.25, 0, 0.5], ["Si", "16i", 0.183, 0.183, 0.183], ["Si", "24k", 0, 0.3079, 0.117]], "relaxed_in": "r²SCAN", "starting_structure": "a calculated one from the Alexandria database"}, "ground_state": {"method": "r²SCAN", "program": "dft", "energy_above_hull_meV_per_atom": 128, "magnetic_order": "none"}, "notes_on_the_results": {"notes": ["No permittivity is given. In r²SCAN the crystal has no gap, so it screens a steady field completely.", "The crystal has no gap in r²SCAN, and a separate run found one of 0.14 eV in HSE06.", "The remaining notes are on the crystal's structure and ground state.", "The ground state's bands, in r²SCAN, touch or overlap only slightly, and that functional can close a real gap."]}}